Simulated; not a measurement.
{"formula": "Ba3Pd2As2", "space_group": "Immm", "property": "optical response and colour of a metal", "method": {"name": "r²SCAN+rVV10", "program": "dft", "known_error": "In our tests on 21 metals, its reflectance near 633 nm missed the measured one by 4 percentage points in the median, but by 19 to 28 in copper, TiN and AuAl₂, and in an earlier test by 38 in VN."}, "notes": ["The spectrum is that of independent particles, without local fields or spin–orbit coupling. The free electrons' damping isn't calculated, but taken as 0.1 eV. The transitions between bands are smeared by 0.1 eV, and their lifetimes, which would smooth peaks and dips, are left out.", "A reflectance is a flat surface's at normal incidence, and the colour is that of its mirror reflection in daylight. They and ε are means over polarisations. The film is free-standing and has that mean ε, and the sunlight is AM1.5G. The sphere is far smaller than the wavelength, and a value for a range is a mean over photon energy.", "The lowest plasmon is taken as the first energy at which ε₁ rises through zero with an ε₂ under 2, or under 5 if that zero is sharp. The strongest peak of energy loss can lie far higher. Over 8 eV ε₁ often grazes zero, so the plasmon can be many eV wide, and another zero could have counted. Its energy hasn't been tested against measurement."], "caution": "Some of these results are doubtful; see the notes after them.", "structure": {"cell": {"a": 4.625, "b": 4.662, "c": 18.79}, "sites": [["Ba", "2a", 0, 0, 0], ["Ba", "4j", 0.5, 0, 0.1827], ["Pd", "4i", 0, 0, 0.4247], ["As", "4j", 0.5, 0, 0.3676]], "relaxed_in": "r²SCAN+rVV10", "starting_structure": "a calculated one from the Alexandria database"}, "values": {"unscreened_plasma_energy_of_free_electrons_eV": 1.87, "least_unscreened_plasma_energy_over_polarisations_eV": 0.71, "polarisation_of_plasmon_and_onset": "along a", "lowest_plasmon_eV": 9.55, "interband_onset_eV": null, "reflectance_percent": {"450 nm": 37, "550 nm": 40, "633 nm": 40, "650 nm": 38}, "permittivity_at_633_nm": {"ε1": 11, "ε2": 11}, "interband_ε2": {"0.5 eV": 2.3, "0.75 eV": 4.4, "1 eV": 8.9, "1.25 eV": 10, "1.5 eV": 10, "2 eV": 12, "3 eV": 9.5, "5 eV": 5.4}, "colour_CIELAB": {"L*": 69, "a*": 0, "b*": 4, "C*": 4}, "sunlight_absorbed_by_an_opaque_piece_percent": 62, "daylight_through_a_10_nm_film_percent": 36, "width_of_hyperbolic_range_eV": 0.27, "absorption_of_a_small_sphere_in_water_um2_per_um3": {"400 to 700 nm": 14, "700 to 1350 nm": 4.9}, "mean_interband_ε2_from_800_to_2500_nm": 7.7}, "ground_state": {"method": "r²SCAN+rVV10", "program": "dft", "energy_above_hull_meV_per_atom": 43, "magnetic_order": "none"}, "notes_on_the_results": {"notes": ["The free electrons' plasma energy is 1.87 eV (3.0 along a, 0.8 along b and 0.7 along c). The plasmon is given for light polarised along a, where the crystal conducts best. That polarisation's ε₁ first rises through zero at 0.73 eV, but with an ε₂ of 8.7 that is too damped to count as a plasmon. The lowest zero that is sharp, or has little loss, is the plasmon at 9.55 eV.", "Up to 8 eV, the mean ε₂ of the transitions between bands has local peaks of 10 at 1.3 eV and 13 at 2.1 eV. For light polarised along a, the ε₂ of the transitions between bands is already over 1 at 0.3 eV, the lowest energy that is looked at, so no onset is given. A clear window, in which it stays under 1 just above the plasmon, is looked for only where the plasmon lies under 5 eV.", "At 633 nm, depending on the polarisation, it reflects 41% along a, 35% along b and 43% along c, a contrast of 8 points.", "The absorption of a small sphere of it in water has no strong, clear peak between 0.5 and 5 eV, but rises to 69 μm² per μm³ by 5 eV. The sphere's plasmon needs ε₁ near −3.5 and a small ε₂.", "From 0.3 eV, the lowest energy that is looked at, to 0.57 eV the crystal is hyperbolic: ε₁ is negative for one polarisation and positive for another, and in both larger in size than ε₂. The loss matters least at 0.34 eV, where ε is −56 + 24i along a, 7.2 + 1.6i along b and 17 + 2.3i along c. Its upper end is set by the negative ε₁, and just beyond it ε is −9.2 + 9.4i along a.", "Its free electrons move almost only along one direction. Such a metal often opens a gap by a Peierls distortion, which needs a larger cell or less symmetry than the relaxation allows."]}, "run_times": {"this_property": ["r²SCAN+rVV10 single point with independent-particle optics (7 atoms, 320 k-points, 160-point k-mesh for the optics, 130 bands, k·p interpolation between the k-points): 1.7 min on 4 vCPUs (AMD EPYC)."]}}